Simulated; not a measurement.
{"formula": "Cu4Au", "space_group": "C2/m", "property": "Mössbauer parameters", "of": {"nucleus": "197Au"}, "method": {"name": "r²SCAN", "program": "dft", "known_error": "Those of linear gold(I) were 11 to 38% too small, and those of square-planar gold(III) up to 1.9 mm/s off, most of all where the measured one is near zero."}, "notes": ["Spin–orbit coupling is left out, which can move the gradients at and beside Au. In our tests it moved some heavy elements' by next to nothing, and Bi's in Bi₂Se₃ by over half.", "The remaining notes are on the crystal's structure and ground state.", "Another structure of this formula, one from Alexandria in space group I4/m, lies 26 meV per atom below the crystal."], "values": {"sites": {"Au": {"isomer_shift_mm_per_s": null, "quadrupole_splitting_mm_per_s": -0.97, "Vzz_1e21_V_per_m2": -9.06, "asymmetry": 0.25, "Vzz_axis": "along b (towards a neighbouring Au)"}}}, "structure": {"cell": {"a": 8.649, "b": 2.696, "c": 6.427, "beta": 121.45}, "sites": [["Cu", "4i", 0.1895, 0, 0.7856], ["Cu", "4i", 0.3954, 0, 0.5862], ["Au", "2a", 0, 0, 0]], "relaxed_in": "r²SCAN", "starting_structure": "a calculated one from the Alexandria database"}, "ground_state": {"method": "r²SCAN", "program": "dft", "energy_above_hull_meV_per_atom": 37, "magnetic_order": "none"}, "notes_on_the_results": {"notes": ["The parameters are for atoms at rest. Velocities are for the γ ray of 77.3 keV. The splitting has the sign of eQVzz, for the ground level's tabulated quadrupole moment Q of +547 mb (Stone, IAEA, INDC(NDS)-0833, 2021).", "At Au the isomer shift comes out as +2.20 mm/s.", "By Löwdin's projections in the DFT code, Au's d orbitals hold 9.74 electrons, and dxy + dx²−y² − (dxz + dyz)/2 − dz² is +0.02, with z along the axis of Vzz. These counts move charge from anions to cations, so they compare only between sites with like neighbours, and to about 0.03 electron. A positive imbalance makes Vzz more positive, but uneven p orbitals, which aren't counted, often outweigh it.", "The isomer shift is against a source in Pt, from the density at the nucleus by a straight line that is fitted to the measured shifts of 12 sites. It misses those by nearly a fifth of their range, so the shift isn't given as a value."]}, "run_times": {"this_property": ["r²SCAN single point with electric field gradients (5 atoms, 6,468 k-points): 35 s on 16 vCPUs (Intel Xeon).", "r²SCAN single point with electric field gradients on a coarser k-mesh as a check (5 atoms, 3,267 k-points): 43 s on 4 vCPUs (Intel Xeon).", "r²SCAN single point (5 atoms, 1,470 k-points): 50 s on 4 vCPUs (Intel Xeon).", "Together these used 16 vCPU-minutes."]}}